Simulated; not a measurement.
{"molecule": "SiMe3(tBu)", "what": "The cross section and rate for the ionisation of (tert-butyl)trimethylsilane by electrons, with its polarisability, in the gas", "formula": "C7H18Si", "ligands": {"Me": "methyl", "tBu": "tert-butyl"}, "about": "Each species is calculated as one molecule in vacuum, in its lowest form found. Molecules are chosen to fill series, and some have never been made.", "series": ["The ions of MMe3(tBu), in the gas", "The ions of Si(tBu)X3, in the gas", "The ions of SiMe3X, in the gas"], "method": {"structure": "The lowest form found of the neutral, a singlet, from starts that the learned potential OrbMol-v2 proposed. It was relaxed in ωB97X-D3(BJ), in PySCF.", "cross_section": "The binary-encounter-Bethe (BEB) model of Kim and Rudd (Phys. Rev. A 50, 3954), a formula with no fitted constant, on the binding and kinetic energies of Hartree–Fock orbitals from PySCF 2.15.1. Those are in def2-TZVP. The level with the largest share (98%) of the orbital that ωB97X-D3(BJ)'s ion lacks is moved to ωB97M-V's vertical ionisation energy, as is any that lies above that, and the others keep Hartree–Fock's energies, which are often too deep. The rates depend strongly on those levels, so they're rougher than the peak. It's the total over all the ions that a collision gives, but leaves out excitation followed by autoionisation. Orbitals of like energies are listed together. Atoms beyond Ne have that basis uncontracted, and SBKJC core potentials, after Huo and Kim (Chem. Phys. Lett. 319, 576). Ionisation from those cores is left out.", "on_G₀W₀'s_levels": "The same sum, on ωB97X-D3(BJ)'s orbitals in that basis, with their binding energies from PySCF's G₀W₀ (density-fitted, by analytic continuation), and with no level moved. Each estimates a band of the photoelectron spectrum, without spin–orbit coupling, though beyond about 20 eV a real band often breaks up into satellites. Levels that DFT puts deeper than 40 eV only keep DFT's energies, and are marked so. A level's make-up is Löwdin's, in the free atoms' orbitals.", "dipole_and_polarisability": "ωB97M-V without its VV10 term, in PySCF, with all electrons in x2c-TZVPPall and diffuse functions. The polarisability is the electronic part alone, from the dipole in small static fields."}, "checks_against_measurements": ["On 13 measured peak cross sections of main-group molecules (etchants, CO2 and halides of Si, Ga, Ge and Sn), BEB on Hartree–Fock's levels is off by a mean of 1.54 Å² (20.6%), and it misses the limits that were set beforehand (20% in values, 50% in their differences, and 85% of those with the right sign). Its mean signed error is -9.8%, and its largest is 3.71 Å². Its differences between related molecules are 38% off, and 10 of the 11 that are clearly not zero have the right sign. On those 13, BEB on G₀W₀'s levels is off by 22.7%, and misses the limits too. On 7 more (alcohols, oxides of nitrogen and C2H2), which are too few to judge, the two are off by 12.5% and 20.6%, or 16.1% and 19.5% with a rough value for SiMe4.", "The rates, and the cross sections away from the peak, aren't checked.", "On 240 measured photoelectron bands up to 20 eV, of 50 small closed-shell molecules with no metal (matched in order), G₀W₀ is off by a mean of 0.24 eV (1.6%) and at most 1.0 eV, which passes the limit of 3% that was set beforehand. On 58 measured first bands of closed shells, many with heavy atoms, G₀W₀ is off by a mean of 0.15 eV (1.3%) and at most 0.5 eV, which passes the limit of 3% that was set beforehand. Radicals' aren't checked.", "On 16 measured polarisabilities (of hydrides, halides, three metallocenes and OsO4), ωB97M-V is off by a mean of 0.31 Å³ (3.6%), which passes the limit of 6% that was set beforehand, as do its trends. It had no case like this one, so this counts as unchecked."], "vertical_ionisation_energy_eV": {"ωB97M-V": 9.27, "PBE0-D3(BJ)": 9.03, "r²SCAN-D4": 8.87, "B2GP-PLYP-D3(BJ)": 9.25, "CCSD(T)": 9.41}, "Hartree–Fock_orbitals_[binding_eV,kinetic_eV,electrons]": [[10.4, 31.1, 2, "moved to the ionisation energy"], [11.5, 29.7, 4], [12.6, 33.0, 4], [13.7, 28.7, 2], [14.3, 27.1, 6], [14.6, 25.7, 6], [15.3, 23.6, 4], [16.0, 21.8, 2], [16.1, 25.3, 4], [17.5, 23.5, 2], [20.5, 31.9, 2], [25.0, 33.7, 8], [26.1, 28.9, 2], [29.3, 33.3, 2], [304.9, 435.9, 14]], "BEB_cross_section_Å²": {"10 eV": 0.117, "12 eV": 0.539, "15 eV": 2.21, "20 eV": 7.43, "30 eV": 15.1, "50 eV": 21.3, "70 eV": 22.6, "100 eV": 21.9, "200 eV": 17.1, "500 eV": 9.91, "1000 eV": 5.98}, "its_peak": {"eV": 73, "Å²": 22.6}, "BEB_rate_coefficient_for_Maxwellian_electrons_m³_per_s": {"kT = 2 eV": {"value": 3.9e-16, "with_the_methods'_highest_and_lowest_ionisation_energies": [3.8e-16, 4.5e-16]}, "kT = 3 eV": {"value": 3.6e-15, "with_the_methods'_highest_and_lowest_ionisation_energies": [3.5e-15, 3.8e-15]}, "kT = 5 eV": {"value": 2.6e-14, "with_the_methods'_highest_and_lowest_ionisation_energies": [2.6e-14, 2.7e-14]}, "kT = 10 eV": {"value": 1.5e-13, "with_the_methods'_highest_and_lowest_ionisation_energies": [1.5e-13, 1.5e-13]}}, "on_G₀W₀'s_levels": {"G₀W₀_levels_[binding_eV,kinetic_eV,electrons,make-up]": [[9.6, 31.7, 2, "61% C 2p, 20% H 1s"], [10.7, 30.4, 4, "71% C 2p"], [11.8, 33.5, 4, "72% C 2p, 24% H 1s"], [12.9, 29.5, 2, "57% C 2p, 41% H 1s"], [13.4, 27.8, 6, "60% C 2p, 38% H 1s"], [13.8, 26.3, 6, "60% C 2p, 36% H 1s"], [14.4, 23.8, 4, "59% C 2p, 34% H 1s"], [14.9, 22.0, 2, "60% C 2p, 22% H 1s"], [15.0, 25.8, 4, "67% C 2p, 28% H 1s"], [16.1, 24.6, 2, "65% C 2p, 20% H 1s"], [18.3, 32.1, 2, "38% C 2p, 28% C 2s"], [22.0, 34.6, 8, "50% C 2s, 36% H 1s"], [22.8, 29.1, 2, "49% C 2s, 32% H 1s"], [25.1, 33.8, 2, "63% C 2s"], [279.0, 435.5, 14, "99% C 1s", "DFT's"]], "BEB_cross_section_Å²": {"10 eV": 0.0529, "12 eV": 0.683, "15 eV": 3.11, "20 eV": 9.21, "30 eV": 17.7, "50 eV": 24.2, "70 eV": 25.3, "100 eV": 24.2, "200 eV": 18.8, "500 eV": 10.8, "1000 eV": 6.49}, "its_peak": {"eV": 70, "Å²": 25.3}, "BEB_rate_coefficient_for_Maxwellian_electrons_m³_per_s": {"kT = 2 eV": 4.9e-16, "kT = 3 eV": 4.5e-15, "kT = 5 eV": 3.2e-14, "kT = 10 eV": 1.7e-13}, "agreement": "Its first level, at 9.63 eV, is 4% above ωB97M-V's vertical ionisation energy. Its peak is 12% above that on Hartree–Fock's levels, and its rate at kT = 3 eV is 26% above theirs."}, "in_ωB97M-V": {"dipole_moment_D": 0.1, "mean_polarisability_Å³": 16.9}, "atoms_in_ωB97X-D3(BJ)_Å": "Si 0.000 0.000 0.000; C 1.197 -1.385 -0.411; H 2.206 -0.976 -0.581; H 1.271 -2.118 0.409; H 0.900 -1.925 -1.323; C 0.617 0.893 1.531; H 1.623 1.305 1.349; H 0.686 0.218 2.398; H -0.040 1.733 1.806; C -0.031 1.212 -1.432; H -0.367 0.733 -2.365; H -0.696 2.066 -1.230; H 0.980 1.613 -1.610; C -1.697 -1.682 1.487; C -1.737 -0.701 0.304; C -2.707 0.446 0.626; C -2.222 -1.440 -0.953; H -1.366 -1.189 2.415; H -1.017 -2.527 1.294; H -2.701 -2.102 1.676; H -3.724 0.054 0.809; H -2.777 1.168 -0.204; H -2.401 1.000 1.528; H -2.273 -0.771 -1.827; H -3.234 -1.854 -0.795; H -1.560 -2.282 -1.214", "run_times": ["ωB97X-D3(BJ) relaxations of a neutral species, with its vibrations, and its single points in four functionals and with spin–orbit coupling, and its ions at that structure, its Hartree–Fock orbitals and its dipole in small fields, in PySCF (26 atoms): 1,042 s on 8 vCPUs (AMD EPYC).", "ωB97X-D3(BJ) single points of a neutral and its cation, with the neutral's Hartree–Fock orbitals and G0W0 levels, in PySCF (26 atoms): 117 s on 8 vCPUs (AMD EPYC)."]}